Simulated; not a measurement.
{"formula": "Bi2Sb2Te3Se3", "space_group": "R3m", "property": "Pockels effect", "method": {"name": "r²SCAN perturbation theory for χ⁽²⁾, the Raman tensors and the Born charges, and r²SCAN+rVV10 finite displacements for the vibrations at Γ, in a clamped cell at 0 K and at low optical frequency", "program": "The DFT code, with our own scripts for combining those by Veithen, Gonze and Ghosez's formula", "known_error": "The error of these figures isn't known, since our tests against measurement counted no such run."}, "notes": ["If spin–orbit coupling, which this response leaves out, makes the real gap narrower than r²SCAN's is without it, the electrons' response is probably larger, and if it closes or inverts the gap these values don't hold.", "Where a cation has a lone pair, as Pb, Bi and Sn can, r²SCAN can greatly overstate the polar distortion, as it did in PbTiO₃ and Sn₂P₂S₆.", "The remaining notes are on the crystal's structure and ground state.", "The ground state's two gaps alone don't show whether spin–orbit coupling has inverted the bands.", "Without spin–orbit coupling, the gap in r²SCAN+rVV10 of a compound of Pb, Bi or Po can be far wider than the real one, as it is in PbTe and Bi₂Te₃.", "With spin–orbit coupling a gap in r²SCAN+rVV10 is usually too narrow, unless the bands are inverted, so it needn't be nearer the real one than the gap without."], "caution": "Some of these results are doubtful; see the notes after them.", "values": {"largest_r_pm_per_V": null, "largest_n3r_pm_per_V": null, "largest_n3r_over_the_permittivity_along_the_field_pm_per_V": null}, "structure": {"cell": {"a": 4.212, "c": 60.521}, "sites": [["Bi", "3a", 0, 0, 0], ["Bi", "3a", 0, 0, 0.4959], ["Sb", "3a", 0, 0, 0.1018], ["Sb", "3a", 0, 0, 0.6058], ["Te", "3a", 0, 0, 0.1924], ["Te", "3a", 0, 0, 0.4069], ["Te", "3a", 0, 0, 0.9106], ["Se", "3a", 0, 0, 0.3023], ["Se", "3a", 0, 0, 0.6919], ["Se", "3a", 0, 0, 0.7984]], "relaxed_in": "r²SCAN+rVV10", "starting_structure": "a calculated one from the Materials Project"}, "ground_state": {"method": "r²SCAN+rVV10", "program": "dft", "energy_above_hull_meV_per_atom": 2, "magnetic_order": "none"}, "notes_on_the_results": {"notes": ["This run failed a check, so its figures are only in these notes, as calculated, and aren't given as values. In r²SCAN+rVV10 the least direct gap is only 0.40 eV, under our limit of 0.7 eV, below which a response of third order depends strongly on the gap, and may not be converged.", "The electrons' response keeps r²SCAN's own gap, which is about 0.4 eV on its k-mesh, though a mesh can miss the band edges. The cell is clamped, as above its acoustic resonances, so the part that a piezoelectric strain adds is left out.", "r in pm/V, with its electrons' and its ions' parts in brackets, and x along a and z along c: r₃₃ = +4.70 (+1.17, +3.53), r₁₃ = +2.56 (+2.22, +0.34), r₂₂ = +1.87 (−3.07, +4.94), r₅₁ = +0.51 (+3.70, −3.19), and symmetry gives the rest.", "The largest coefficient for any polarisation of the light and direction of the field is 4.70 pm/V, for light polarised along c and a field along c. The clamped permittivity along that field is 19.8.", "Of that coefficient, taken as positive, the electrons give +1.17 pm/V and the ions +3.53. The ions' largest parts come from the vibrations at 156 cm⁻¹ (+1.66 pm/V, with its kinetic energy 33% on Se, 32% on Bi and 31% on Te), 70 cm⁻¹ (+1.53 pm/V, with 40% on Te, 28% on Bi, 21% on Sb and 11% on Se) and 181 cm⁻¹ (−0.87 pm/V, with 52% on Sb, 33% on Te and 10% on Se).", "The electrons' refractive index n at low frequency is 5.110 for light polarised across c and 3.957 along it. A field E changes the refractive index n by −n³rE/2.", "The product n³r reaches 427 pm/V, for light polarised at θ = 83° from z and φ = −30° from x, and a field at θ = 37° from z and φ = −30° from x. There n is 5.087 and r is 3.25 pm/V, of which the electrons give +0.43 pm/V and the ions +2.81. The ions' largest part comes from the vibration at 73 cm⁻¹ (+2.31 pm/V, with its kinetic energy 45% on Se, 26% on Sb, 18% on Bi and 11% on Te).", "The ratio of n³r to the clamped permittivity along the field reaches 17.6 pm/V, for light polarised along a and a field at θ = 4° from z and φ = −90° from x. There n is 5.110, the clamped permittivity is 20.3, and r is 2.68 pm/V, of which the electrons give +2.00 pm/V and the ions +0.69. The ions' largest parts come from the vibrations at 156 cm⁻¹ (+0.42 pm/V, with its kinetic energy 33% on Se, 32% on Bi and 31% on Te) and 73 cm⁻¹ (+0.32 pm/V, with 45% on Se, 26% on Sb, 18% on Bi and 11% on Te)."]}, "run_times": {"this_property": ["r²SCAN DFPT Raman tensors and χ⁽²⁾ with their ground state (10 atoms, 49 k-points, 1,323-point k-mesh for the density and further k-points of its own for the field's response): 2.5 h on 16 vCPUs (Intel Xeon).", "r²SCAN+rVV10 finite-difference Γ-point phonons with their ground state (10 atoms, 169 k-points): 3.9 min on 16 vCPUs (Intel Xeon).", "r²SCAN DFPT permittivity and Born charges with their ground state (10 atoms, 169 k-points, further k-points of its own for the field's response): 7.4 min on 4 vCPUs (Intel Xeon 6975P-C).", "Together these used 41 vCPU-hours."]}}